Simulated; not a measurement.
{"formula": "La2Pt3InGa4", "space_group": "P-4m2", "property": "relaxed structure and formation energy", "method": {"name": "r²SCAN", "program": "our DFT code", "known_error": "On alloys and other crystals with few anions or none in our tests, it missed measured formation enthalpies by 0.05 eV per atom and volumes by 1.5% on average. Its competing phases and elements may have used any of our builds. Put on one zero, their energies agreed within 0.13 meV per atom in nine of ten, but about one magnetic run in fifty ended in another state."}, "notes": ["A learned potential took the relaxation's first steps, and DFT finished it. No distortion of lower symmetry was looked for, except any that an order of spins or orbitals brings, so the crystal may be unstable against one.", "The values with spin–orbit coupling rest on a further run, with no atom moved. All the others leave it out. In our tests on six compounds, our DFT code and VASP differed by 0.01 eV per atom on average in the coupling's effect on the formation energy.", "The hull is built from a list of measured and predicted phases of these elements, in the same method. Most of those were relaxed by a learned potential and then loosely by DFT, which in a few left the potential's cell as it was.", "In our tests the cohesive energies of 22 transition metals missed by 0.4 eV per atom on average, and a compound carries its elements' errors in proportion.", "The states at the Fermi level are averaged over about 0.1 eV.", "A label such as Pt1 counts that element's sites, in the structure's order.", "The formation energy is relative to double hcp La, fcc Pt, tetragonal In and α-Ga.", "Our list of phases has no other structure of this formula, so none was compared."], "structure": {"cell": {"a": 4.358, "c": 10.697}, "sites": [["La", "2g", 0, 0.5, 0.2614], ["Pt", "1a", 0, 0, 0], ["Pt", "2g", 0, 0.5, 0.6229], ["In", "1b", 0.5, 0.5, 0], ["Ga", "1c", 0.5, 0.5, 0.5], ["Ga", "1d", 0, 0, 0.5], ["Ga", "2g", 0, 0.5, 0.8541]], "relaxed_in": "r²SCAN", "before_relaxation": {"source": "a calculated one from the Alexandria database", "space_group": "P-4m2", "cell": {"a": 4.377, "c": 10.803}, "sites": [["La", "2g", 0, 0.5, 0.2619], ["Pt", "1a", 0, 0, 0], ["Pt", "2g", 0, 0.5, 0.6243], ["In", "1b", 0.5, 0.5, 0], ["Ga", "1c", 0.5, 0.5, 0.5], ["Ga", "1d", 0, 0, 0.5], ["Ga", "2g", 0, 0.5, 0.8538]]}}, "values": {"formation_energy_eV_per_atom": -0.968, "energy_above_hull_meV_per_atom": 26, "cohesive_energy_eV_per_atom": 4.83, "band_gap_eV": 0.0, "states_at_fermi_level_per_eV_per_atom": 0.49, "unenhanced_sommerfeld_coefficient_mJ_per_K2_per_mol_of_atoms": 1.16, "density_g_per_cm3": 10.27, "volume_Å3_per_atom": 20.32, "magnetic_order": "none", "formation_energy_with_spin_orbit_eV_per_atom": -0.956, "band_gap_with_spin_orbit_eV": 0.0, "states_at_fermi_level_with_spin_orbit_per_eV_per_atom": 0.52, "dimensions_of_bonding": 3, "is_polar": false, "nearest_neighbours_Å": {"Pt–Ga": 2.47, "In–Ga": 2.68, "La–Ga": 3.32}, "neighbours": {"La": "8 Ga (4 at 3.32 and 4 at 3.36 Å), 6 Pt (4 at 3.32 and 2 at 3.54 Å) and 2 In at 3.54 Å", "Pt1": "4 Ga at 2.68 Å, 4 In at 3.08 Å and 4 La at 3.54 Å [distorted cuboctahedron]", "Pt2": "5 Ga (1 at 2.47 and 4 at 2.55 Å) and 4 La at 3.32 Å", "In": "4 Ga at 2.68 Å, 4 Pt at 3.08 Å and 4 La at 3.54 Å [distorted cuboctahedron]", "Ga1 and Ga2": "4 Pt at 2.55 Å, 4 Ga at 3.08 Å and 4 La at 3.36 Å", "Ga3": "3 Pt (1 at 2.47 and 2 at 2.68 Å), 2 In at 2.68 Å and 4 La at 3.32 Å"}, "lowest_mixture_of_other_formulas": [{"formula": "La2Pt3Ga5", "space_group": "Ibam", "share_of_atoms": 0.8, "formation_energy_eV_per_atom": -1.019, "structure_is_from": "Alexandria"}, {"formula": "La2Pt3In5", "space_group": "Cmc2_1", "share_of_atoms": 0.2, "formation_energy_eV_per_atom": -0.891, "structure_is_from": "Alexandria"}], "energy_above_that_mixture_meV_per_atom": 26}, "notes_on_the_results": {"notes": ["No lower state came from starting with parallel or opposed spins."]}, "run_times": {"relaxation_and_ground_state": ["The learned potential PET-MAD, first guess at the structure, which DFT may not use (10 atoms): 19 s on 4 vCPUs (AMD EPYC).", "Our DFT code, r²SCAN single point, 8 runs (10 atoms): from 11 s (192 k-points, light settings) to 34 s (192 k-points, spin-polarised, light settings) on 4 vCPUs (AMD EPYC), summing to 2.8 min.", "Our DFT code, r²SCAN single point, 4 runs (20 atoms, spin-polarised, light settings): from 19 s (98 k-points) to 32 s (96 k-points) on 16 vCPUs (AMD EPYC), summing to 97 s.", "Our DFT code, r²SCAN relaxation (10 atoms, 196 k-points, 5 steps): 12 s on 16 vCPUs (AMD EPYC).", "Our DFT code, r²SCAN single point with band energies (10 atoms, 256 k-points, bands at 121 k-points): 13 s on 16 vCPUs (AMD EPYC).", "Our DFT code, r²SCAN single point with density of states (10 atoms, 147 k-points, 1,176-point k-mesh for the density of states): 17 s on 16 vCPUs (AMD EPYC).", "Our DFT code, r²SCAN+SOC single point with density of states (10 atoms, 147 k-points, 1,176-point k-mesh for the density of states): 31 s on 16 vCPUs (AMD EPYC).", "Together these used 58 vCPU-minutes."]}}